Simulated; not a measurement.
{"formula": "ZnTe", "space_group": "P6_422", "property": "lattice thermal conductivity", "of": {"temperature_K": 600}, "method": {"name": "the phonons' Boltzmann equation with three-phonon, four-phonon and isotope scattering, and wave-like tunnelling between branches, on forces from r²SCAN+rVV10", "program": "The DFT code, phono3py 4.13 and FourPhonon 1.3, with our own scripts for the force constants", "known_error": "In our tests near 300 K, some in PBEsol, crystals that were too anharmonic for this method or had imaginary modes came out at 0.3 to 4 times the measured value."}, "notes": ["Wavevectors q are in the reciprocal axes of the conventional cell.", "The values leave out spin–orbit coupling.", "The remaining notes are on the crystal's structure and ground state.", "Without spin–orbit coupling, a narrow gap in r²SCAN+rVV10 of a compound of Sb, Te, Hg or Tl can be too wide as well as too narrow.", "With spin–orbit coupling a gap in r²SCAN+rVV10 is usually too narrow, so it needn't be nearer the real one than the gap without."], "caution": "Some of these results are doubtful; see the notes after them.", "values": {"conductivity_W_per_m_K": null}, "structure": {"cell": {"a": 4.272, "c": 9.674}, "sites": [["Zn", "3c", 0.5, 0, 0], ["Te", "3d", 0.5, 0, 0.5]], "relaxed_in": "r²SCAN+rVV10", "starting_structure": "a calculated one from the Materials Project"}, "ground_state": {"method": "r²SCAN+rVV10", "program": "dft", "energy_above_hull_meV_per_atom": 141, "magnetic_order": "none"}, "notes_on_the_results": {"notes": ["The conductivity isn't settled, since in displacements as large as thermal motion's at 600 K the cubic forces are 30.7% of the harmonic ones, and we trust force constants of the lattice at rest only up to 30%. Its phonons' widths are on average 5.4% of their frequencies. The fitted force constants give no imaginary phonon.", "The solution itself came to 2.07 W/(m K), as a mean over directions. That and the figures below may be far off, and count as no values. In our tests, crystals that were too anharmonic mostly came out at 0.4 to 0.9 times their measured conductivities, but CuI at 4 times. The force constants were fitted to the forces in 124 randomly displaced supercells, with Born charges found by perturbation theory with r²SCAN.", "By direction, the solution came to 1.96 W/(m K) in the plane of a and b, and 2.30 along c.", "The heat capacity is 1.61 MJ/(m³ K). In displacements as large as classical thermal motion's, the cubic forces are 31% of the harmonic ones. The strongest bonds set that figure, which says little of a loosely held atom. Over all the modes, most of which carry little heat, the phonons' widths are on average 5.4% of their frequencies. Four-phonon collisions make 17% of the scattering of those that carry the heat.", "Half of the heat is carried by phonons below 39 cm⁻¹, and nine tenths below 93, in a spectrum that reaches 206. Half is carried by free paths of over 20 nm, in modes that hold 0.99% of the heat capacity. Half is carried by phonons that are faster than 2.0 km/s, and half by those that live longer than 10 ps. These medians follow whichever modes still carry the heat, so more scattering can raise them.", "By frequency, in steps of 20 cm⁻¹ from zero, the shares of the heat are 15, 36, 21, 10, 10 and 3%, with 3% above 120. By branch, counted from the lowest at each wavevector, the first 6 carry 28, 17, 25, 3, 1 and 2%, and the other 12 together 24%.", "These are the 8 modes with the largest shares of the heat on this mesh of 2,023 wavevectors, each with its number of equivalent wavevectors, its frequency, speed and lifetime, and their joint share: branch 3 at q = (1/17, 0, 0), ×6, 20 cm⁻¹, 3.8 km/s, 75 ps, 8.3%; branch 1 at q = (1/17, 0, 1/7), ×12, 15 cm⁻¹, 2.0 km/s, 110 ps, 6.2%; branch 1 at q = (1/17, 0, 0), ×6, 12 cm⁻¹, 2.1 km/s, 94 ps, 3.3%; branch 3 at q = (0, 0, 1/7), ×2, 20 cm⁻¹, 4.0 km/s, 69 ps, 3.0%; branch 3 at q = (1/17, 0, 1/7), ×12, 29 cm⁻¹, 4.0 km/s, 12 ps, 2.5%; branch 3 at q = (1/17, 1/17, 0), ×6, 35 cm⁻¹, 3.6 km/s, 23 ps, 1.7%; branch 2 at q = (1/17, 0, 1/7), ×12, 16 cm⁻¹, 2.2 km/s, 26 ps, 1.7%; branch 3 at q = (1/17, 1/17, 1/7), ×12, 41 cm⁻¹, 3.7 km/s, 9.6 ps, 1.5%. The modes nearest Γ also stand for the longer waves that the mesh misses, so their shares, and those of the lowest frequencies, depend on the mesh. The four-phonon rates are sampled at random, so the lifetime and share of a mode that is scattered mostly that way can be far off.", "It would be 21% higher without four-phonon scattering, 1% higher with one isotope of each element, and 1% lower by relaxation times, which treat every collision as resisting the flow. Tunnelling between modes gives 9% of it, or 0.19 W/(m K), which is left out of the shares of the heat above. Our own correction for the longest sound waves, which phono3py's mesh samples poorly, gives 11% of the conductivity. In grains of 100 nm, whose walls scatter every phonon, it is 1.49 W/(m K), or 72% as much. Of the heat in those grains, tunnelling aside, half is carried below 48 cm⁻¹ and nine tenths below 100, and the lowest three branches carry 59%. With the bulk crystal's tunnelling, the conductivity within such a grain is 1.35 W/(m K) along a, 1.35 along b and 1.75 along c. Tunnelling isn't calculated again for the mean values without four-phonon scattering, with one isotope of each element and in grains, but is held at 0.19 W/(m K).", "By the fitted force constants, the lowest optical mode at Γ is 51 cm⁻¹, moving the atoms mostly perpendicular to c, with 71% of its kinetic energy on Zn and 29% on Te; and the lowest mode of the waves that double the cell, at A, is 35 cm⁻¹, moving the atoms mostly perpendicular to c, with 55% of its kinetic energy on Te and 45% on Zn. Under 40 cm⁻¹ the fit can be off by tens of cm⁻¹, and can hide a weak instability.", "At 600 K its phonons are strongly damped. Heat then also shifts their frequencies, which is left out, and can change the value by a third or more.", "A separate calculation of its harmonic spectrum, by frozen waves, found no imaginary mode at its own wavevectors.", "The remaining notes are on the crystal's structure and ground state.", "The crystal's relaxation began in space group P3_121 with 6 atoms in the primitive cell, and ended within 0.03 Å of the higher symmetry of space group P6_422.", "The crystal lies 141 meV per atom above another structure of this formula, a measured one (COD 1540181) in space group F-43m."]}, "run_times": {"this_property": ["Drawing of randomly displaced supercells: 2 s on 4 vCPUs (Intel Xeon).", "r²SCAN+rVV10 single point, 72 runs: from 7 s (30 atoms, 8 k-points) to 23 s (30 atoms, 36 k-points) on 16 vCPUs (AMD EPYC), summing to 12 min.", "r²SCAN+rVV10 single point, 56 runs: from 15 s (24 atoms, 2×2×2 k-mesh) to 28 s (24 atoms, 12 k-points) on 4 vCPUs (AMD EPYC), summing to 18 min.", "r²SCAN DFPT permittivity and Born charges with their ground state (6 atoms, 243 k-points, further k-points of its own for the field's response): 34 s on 16 vCPUs (AMD EPYC).", "phono3py and FourPhonon, phonon Boltzmann transport with three-phonon scattering and randomly sampled four-phonon processes, after a fit of force constants to given forces (6 atoms, 2,023 three-phonon q-points): 3.2 min on 16 vCPUs (AMD EPYC).", "Together these used 5.5 vCPU-hours."]}}